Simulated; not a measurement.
{"formula": "PtS2", "space_group": "P-3m1", "property": "relaxed structure and ground state", "method": {"name": "rVV10", "program": "VASP 6.6.1", "in_general": "The crystal is relaxed with density functional theory in VASP, a plane-wave PAW code, using rVV10, a nonlocal van der Waals functional, with spin. DFT starts from a learned potential's guess (PET-MAD or PET-OMat) where that lies near the starting structure, and from the starting structure too where the guess goes far. A few collinear magnetic orders are tried wherever a moment survives, and the relaxation keeps the starting symmetry unless such an order lowers it. All this is at 0 K, for perfectly ordered crystals, without zero-point energy, spin–orbit coupling or a Hubbard U. VASP gives the energies, forces and stresses, and our own optimiser moves the atoms and the cell, with the stress corrected for the finite cutoff."}, "structure": {"cell": {"a": 3.629, "c": 5.013}, "sites": [["Pt", "1a", 0, 0, 0], ["S", "2d", "1/3", "2/3", 0.2477]], "relaxed_in": "rVV10", "starting_structure": "a measured one from the Crystallography Open Database", "before_relaxation": {"space_group": "P-3m1", "cell": {"a": 3.537, "c": 5.019}, "sites": [["Pt", "1a", 0, 0, 0], ["S", "2d", "1/3", "2/3", 0.25]]}}, "values": {"volume_Å3_per_atom": 19.06, "density_g_per_cm3": 7.53, "formation_energy_eV_per_atom": -0.385, "band_gap_eV": 0.29, "least_direct_gap_eV": 0.67, "magnetic_order": "none"}, "measured": ["Measured at an unlisted temperature: a = 3.537 Å and c = 5.019 Å (Zeitschrift für Physikalische Chemie, Abteilung B: Chemie der Elementarprozesse, Aufbau der Materie 2, 349, 1929; COD 1541044). Cells that old were often given in kX units, and so may be 0.2% too short. The relaxed volume is 5.1% larger. In the measured cell, the relaxed fractional coordinates put every atom within 0.02 Å of its measured place."], "notes_on_the_results": {"notes": ["Relaxed PtS₂: space group P-3m1, 3 atoms in the primitive cell, 19.06 Å³ per atom, 7.53 g/cm³", "Neighbours: Pt has 6 S at 2.44 Å [PtS₆ octahedron, angles 84 to 96°]. S has 3 Pt at 2.44 Å. The shortest Pt–Pt distance is 3.63 Å.", "The strongest bonds, judged by their lengths, form layers, and the shortest contact between those is S–S at 3.28 Å.", "Formation energy: −0.385 eV per atom, from fcc Pt (space group Fm-3m) and orthorhombic S₈ (space group Fddd).", "Magnetism: no moments survive from a start with parallel spins.", "Band gap (rVV10): 0.29 eV, indirect, from Γ to a point near k = (0, 0.29, 0.29). The least direct gap is 0.67 eV, at a point near k = (0, 0.27, 0.28). Here k is in the reciprocal axes of the conventional cell."]}, "run_times": {"this_calculation": ["VASP, rVV10 single point, 2 runs (3 atoms): 12 s (100 k-points, spin-polarised, light settings) and 15 s (384 k-points) on 16 vCPUs (AMD EPYC).", "The learned potential PET-OMat, finite-difference Hessian to precondition DFT's relaxation, 3 runs (3 atoms): 8 to 9 s each on 4 vCPUs (AMD EPYC), summing to 25 s.", "VASP, rVV10 relaxation, 3 runs (3 atoms): from 41 s (100 k-points, 5 steps) to 49 s (384 k-points, 3 steps) on 16 vCPUs (AMD EPYC), summing to 2.3 min.", "VASP, rVV10 single point with band energies (3 atoms, 384 k-points, bands at 312 k-points): 35 s on 16 vCPUs (AMD EPYC).", "Together these used 55 vCPU-minutes."]}}